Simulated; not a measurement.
{"property": "migration barrier of a dopant or an impurity", "host": "GeO2", "host_structure": "rutile", "guest": "Ta", "defect": "interstitial Ta", "charge": 5, "unpaired_electrons": 0, "choice_of_charge": "A rough first look in r²SCAN tried the charges +5, +4, +3 and +2. This one was taken as the lowest of those over part of the gap. It needn't be the stable one at a given Fermi level.", "definition": "The highest point of the lowest path that was found on which the guest can travel without end in at least one direction, counted from the defect's lowest form (a form is a relaxed local minimum), at a fixed charge and spin. As for diffusion in equilibrium, the path needn't pass through that form, though a guest that starts there has to get out of it first. The guest may take a host atom's site while that atom stays beside it (within 3.3 Å for the lowest form, unless the path has a lower one, and about 4.7 Å on the way, or 0.3 Å more in the larger cell). It leaves out the energy to form the defect, and any trapping at others.", "method": "Plane-wave PAW DFT in our DFT code, on the host's r²SCAN lattice, with the supercell fixed and all atoms free. Forms were relaxed from many starts and joined by climbing-image elastic bands, in r²SCAN at 420 eV, in 96 sites with one mean-value k-point. The search then went on from its low forms and hops in 288 sites with one mean-value k-point. In all it took 136 relaxations and 97 bands in r²SCAN. r²SCAN's barrier is from single points on the deciding structures, at 520 eV with 2×2×2 k-points. HSE06's adds to each of those the change from r²SCAN to HSE06 in the 96-site cell, where both relaxed the forms and the bands. HSE06 had no search of its own. The barrier has no spin polarisation. Single points at 420 eV, with the searches' k-points, then tested the lowest form and the highest saddle against r²SCAN's triplet and, if that lay under 2.5 eV above, against a start with opposite spins. Warnings about magnetism can come from those. A charged cell has a uniform background, and no correction, which would nearly cancel in a barrier. There is no zero-point, thermal, spin–orbit or added dispersion term.", "known_errors": "Against measured barriers of interstitials, r²SCAN missed 13 in covalent semiconductors, mostly silicon, by 0.11 eV on average (at worst 0.75 too low); 5 of H, Li and He in TiO₂, SnO₂ and In₂O₃ by 0.42 eV on average (at worst 1.15 too low); and 10 loosely measured ones, most in nitrides, by 0.43 eV on average (at worst 1.15 too low). HSE06 did about as well. None was of a halogen or in HfO₂, ZrO₂ or Al₂O₃, and a measured barrier can include trapping or be along a harder direction. The search can miss a lower form or path. A second one, with other random starts and twice the effort, moved 3 of 97 barriers by over 0.1 eV. VASP, on the same structures, came within 0.02 eV of 18 r²SCAN barriers of closed-shell defects in hosts with a gap, on average, and 0.11 at worst.", "doubts": ["Some of these results are doubtful; see the notes after them."], "migration_barrier_eV": {"r2SCAN": 2.08, "HSE06": 2.09}, "r2SCAN_barrier_is_for_travel": "in all three dimensions", "directions": {"about": "These are r²SCAN's as relaxed, and those by extent count from form A. Directions and planes are in the conventional cell, and stand for their equivalents, which together may span more dimensions than one path does. All but the lowest had a lighter search, and so are upper bounds.", "r2SCAN_barriers_by_extent_of_travel_eV": {"in all three dimensions": 2.08}, "if_it_never_rests_on_a_host_site": {"r2SCAN_barrier_eV": 1.59, "from_a_form_whose_r2SCAN_energy_is_eV": 0.49, "which_is": "Ta 0.7 Å from a site of Ge, with a displaced Ge atom 2.8 Å from it. Nearest to the guest are 3 O at 1.84 to 1.86 Å and 3 O at 2.18 to 2.25 Å."}}, "path": {"about": "Structures and energies here are r²SCAN's as relaxed, before the final single points, and energies count from form A. A letter stands for all of a form's copies by symmetry, and a hop may be taken either way. Up to five of the lowest forms are listed, with those on the path. Other atoms than those named may lie well off their sites.", "forms": {"A": {"r2SCAN_energy_eV": 0.0, "is": "Ta 0.4 Å from a site of Ge, with a displaced Ge atom 2.9 Å from it. Nearest to the guest are 6 O at 1.84 to 2.18 Å."}, "B": {"r2SCAN_energy_eV": 0.39, "is": "Ta 0.4 Å from a site of Ge, with a displaced Ge atom 3.0 Å from it. Nearest to the guest are 6 O at 1.85 to 2.16 Å."}, "C": {"r2SCAN_energy_eV": 0.49, "is": "Ta 0.7 Å from a site of Ge, with a displaced Ge atom 2.8 Å from it. Nearest to the guest are 3 O at 1.84 to 1.86 Å and 3 O at 2.18 to 2.25 Å."}, "D": {"r2SCAN_energy_eV": 1.02, "is": "Ta between the sites, with a displaced Ge atom 3.5 Å from it. Nearest to the guest are 4 O at 1.85 to 1.96 Å and 2 O at 2.26 Å."}, "E": {"r2SCAN_energy_eV": 2.17, "is": "Ta between the sites. Nearest to the guest are 4 O at 1.90 Å."}}, "hops": [{"hop": 1, "between": ["A", "B"], "largest_moves": "Ge by 1.1 Å", "r2SCAN_energies_along_it_eV": [0.0, 0.17, 0.65, 0.51, 0.39]}, {"hop": 2, "between": ["B", "C"], "largest_moves": "Ge by 1.5 Å", "r2SCAN_energies_along_it_eV": [0.39, 0.71, 1.11, 0.77, 0.49]}, {"hop": 3, "between": ["C", "D"], "largest_moves": "Ta by 1.1 Å", "r2SCAN_energies_along_it_eV": [0.49, 0.79, 1.43, 1.16, 1.02]}, {"hop": 4, "between": ["D", "D"], "largest_moves": "Ta by 1.6 Å, Ge by 1.5 Å and Ge by 1.5 Å", "r2SCAN_energies_along_it_eV": [1.02, 1.63, 1.98, 1.96, 2.08, 1.4, 1.02], "is_the_highest": true}], "a_sequence_of_hops_that_repeats": [1, 2, 3, 4, 3, 2, 1], "at_the_highest_saddle": "Nearest to the guest are 5 O at 1.82 to 2.02 Å."}, "r2SCAN_as_relaxed_by_sites_in_the_supercell_eV": {"96": 2.93, "288": 2.08, "96, for the larger cell's form and saddle": 2.15}, "structures": {"about": "The cells are the host's r²SCAN ones. The atoms are those within 4.5 Å of the guest, in Å from it, as r²SCAN relaxed them. The saddle needn't lie beside the lowest form.", "space_group": "P4_2/mnm (136)", "conventional_cell_ang": [[4.41, 0.0, 0.0], [0.0, 4.41, 0.0], [0.0, 0.0, 2.87]], "supercell_ang": [[8.821, 8.821, 8.609], [8.821, -8.821, -8.609], [-8.821, 8.821, -8.609]], "lowest_form": ["Ta 0.00 0.00 0.00", "O 0.82 -0.53 1.57", "O -1.56 -1.06 -0.11", "O 0.75 -0.54 -1.68", "O -1.00 1.16 1.33", "O 1.13 1.74 -0.13", "O -0.96 1.18 -1.55", "O 1.11 -2.55 -0.07", "Ge -0.18 0.42 2.88", "Ge 0.29 2.48 -1.55", "O 2.87 -0.98 -0.09", "Ge -0.20 0.19 -3.10", "Ge 2.17 -1.95 1.40", "Ge 2.13 -1.95 -1.56", "O -1.49 -0.97 2.77", "Ge -2.44 -1.89 1.38", "O 1.17 1.76 2.75", "O -1.54 -1.02 -2.95", "Ge -2.46 -1.93 -1.55", "Ge 2.05 2.61 1.33", "O -1.03 -3.16 1.36", "O 1.08 1.72 -2.96", "O -1.36 3.35 -0.19", "O -3.19 1.72 -0.09", "O -1.03 -3.17 -1.53", "Ge -2.33 2.56 1.34", "O 3.36 1.21 1.29", "O 3.38 1.09 -1.53", "O -3.69 -0.48 1.34", "Ge -2.56 2.64 -1.53", "O -3.70 -0.49 -1.52", "Ge -0.19 -4.05 -0.08", "O 1.23 -2.71 2.80", "O 2.97 -1.01 2.79", "O 1.22 -2.72 -2.98", "O 0.72 3.98 1.29", "O -3.26 -2.72 -0.08", "O 2.95 -1.04 -2.97", "Ge 4.31 0.25 -0.05", "O 0.72 -0.46 4.24", "O 0.76 4.14 -1.53"], "highest_saddle": ["Ta 0.00 0.00 0.00", "O 1.68 -0.56 0.41", "O -1.04 -0.96 -1.20", "O -0.85 -0.79 1.64", "O -1.56 1.24 0.30", "O 0.61 1.67 -0.96", "O 0.69 1.61 1.63", "O 1.22 -0.52 -2.43", "Ge -2.61 0.42 -1.18", "Ge -0.06 2.87 0.34", "Ge 2.33 0.35 1.86", "Ge -2.45 0.40 1.79", "O 0.82 -2.75 -1.11", "Ge -0.07 -1.85 -2.58", "O -1.53 1.24 -2.51", "O -3.22 -0.48 0.31", "Ge 3.09 0.57 -1.07", "O 3.04 1.40 0.45", "O 0.83 -2.76 1.77", "Ge 0.08 -3.44 0.33", "O 1.33 -0.50 3.17", "O -1.61 -3.14 0.32", "Ge -0.09 -1.78 3.13", "Ge -0.15 2.59 -2.53", "O -1.49 1.25 3.16", "O -0.97 3.49 -1.11", "O 3.60 -1.07 -1.10", "O -0.96 3.46 1.77", "Ge -0.10 2.54 3.18", "O 2.93 1.34 -2.60", "O 3.63 -0.97 1.79", "O -3.24 -0.49 -2.59", "O -0.96 -0.98 -3.97", "O 1.34 3.97 0.33", "O -1.46 -3.18 -2.50", "O -3.75 1.79 -1.11", "O 0.71 1.69 -3.92", "Ge 2.01 0.30 -3.91", "O 3.06 -3.19 0.34", "O -3.70 1.75 1.74"]}, "notes_on_the_results": {"doubts": ["r²SCAN's barrier changed by -0.85 eV from the smaller supercell to the larger, so it may not be converged in the cell's size.", "In r²SCAN a form with the displaced host atom further from the guest, or the host further rearranged, lies up to 0.8 eV below the lowest compact form. It isn't the zero here, so the barrier may be too low by that much, or the defect may break up before it travels."]}, "warnings_in_any_run_including_those_set_aside": {"cutoff_below_recommended": "The cutoff of 420 eV is below the recommended 500 eV.", "changed_orbitals": "An atom's p, d or f electrons moved to other orbitals or atoms between two SCF runs.", "changed_spin": "The magnetic moment of an atom or the cell changed by 0.2 Bohr magnetons between two SCF runs.", "lost_moment": "An atom or the cell lost its initial magnetic moment.", "neb_end_point": "The first end point is at least 0.187 eV higher than another geometry on the same side of the energy maximum, so the barrier from this end point is underestimated.", "barrier_in_doubt": "The path is highest at an end point, so it has no barrier, to the accuracy of force_tolerance.", "neb_electronic_states": "The barrier may be based on energies from two different electronic states."}, "run_times": ["a first look at one charge, with several r²SCAN relaxations side by side, in our DFT code (97 atoms): 497 s on 16 vCPUs (AMD EPYC).", "a stretch of the search, which is many r²SCAN relaxations and elastic bands, in our DFT code, 5 runs (97 to 289 atoms): 2,170 to 6,807 s each on 16 vCPUs (AMD EPYC).", "r²SCAN single point, in our DFT code, 2 runs (97 atoms): 17 to 19 s each on 16 vCPUs (AMD EPYC).", "r²SCAN single point, at the higher cutoff and on the finer mesh, in our DFT code, 2 runs (289 atoms): 296 to 348 s each on 16 vCPUs (AMD EPYC).", "relaxations in r²SCAN and then in HSE06, in our DFT code (97 atoms): 93 s on 16 vCPUs (AMD EPYC).", "elastic bands in r²SCAN and then in HSE06, with their ends' relaxations, in our DFT code (97 atoms): 475 s on 16 vCPUs (AMD EPYC).", "HSE06 single point, in our DFT code (97 atoms): 59 s on 16 vCPUs (AMD EPYC).", "r²SCAN single points that test a closed shell against spin-polarised states, in our DFT code, 3 runs (97 to 289 atoms): 47 to 370 s each on 16 vCPUs (AMD EPYC)."]}